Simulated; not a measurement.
{"formula": "TaMn2Pd9", "space_group": "P4/mmm", "property": "magnetocrystalline anisotropy and orbital moments", "method": {"name": "r²SCAN with spin–orbit coupling, in the projected form, by second variation, summed by tetrahedra", "program": "dft", "known_error": "On 20 ferromagnetic metals in our tests, given their measured structures and orders, it had the measured easy direction for 16 and the anisotropy constant within a factor of two for 10, but another order can reverse its sign. r²SCAN has no unique form for spins that can tilt. On 60 random magnets with small cells, in the DFT code but with smearing, older PAW data and coarser k-meshes, the spin–orbit part in its multicollinear form, which we trust less, differed from the projected form's by a median of 21%, and had the other sign for 6. In the projected form, second variation came within 10% of self-consistent runs for 56 of the 58 of those that had both."}, "notes": ["In the calculated order, spins are opposed in all of the Mn–Mn pairs at 3.79 Å and in none at 3.92 Å. The real crystal's pattern can be another.", "With so heavy an element, second variation can be a third off a self-consistent result.", "The anisotropy is for 0 K, and includes the dipolar energy. We haven't tested the orbital moments against measurements.", "An element's sites are numbered as they come in the structure.", "The remaining notes are on the crystal's structure and ground state.", "r²SCAN can give a metal moments that are too large, or that the real one lacks, and can choose the wrong order."], "caution": "The crystal's structure or ground state is in some doubt; see the notes after the results.", "structure": {"cell": {"a": 3.916, "c": 11.741}, "sites": [["Ta", "1a", 0, 0, 0], ["Mn", "2g", 0, 0, 0.3386], ["Pd", "1c", 0.5, 0.5, 0], ["Pd", "2e", 0, 0.5, 0.5], ["Pd", "2h", 0.5, 0.5, 0.331], ["Pd", "4i", 0, 0.5, 0.1629]], "relaxed_in": "r²SCAN", "starting_structure": "a calculated one from the Alexandria database"}, "values": {"anisotropy_constant_MJ_per_m3": -0.39, "anisotropy_energy_meV_per_magnetic_atom": -0.22, "easy_plane_at_right_angles_to": "c", "direction_is_clear_of_the_k_point_error": true, "orbital_moments_μB": {"spins along c": {"Mn": 0.018, "Pd3": -0.002, "Pd4": 0.002}, "spins along a": {"Mn": 0.017, "Pd3": -0.001, "Pd4": 0.001}}}, "ground_state": {"method": "r²SCAN", "program": "dft", "energy_above_hull_meV_per_atom": 16, "magnetic_order": "antiferromagnetic", "kind_of_order_is_decided_in_this_method": false}, "notes_on_the_results": {"notes": ["Spin–orbit coupling is added to the collinear state by second variation. In r²SCAN the spin moments within atomic spheres are Mn ±4.21, Pd3 ±0.08, Pd4 ±0.05 μB.", "The spins lie in the plane at right angles to c. Along c they cost 0.217 meV per magnetic atom more, so K = −0.386 MJ/m³, to within about 0.038 from the k-points and how they are summed.", "In meV per magnetic atom, the energy along a less that along c is made of −0.093 from spin–orbit coupling in second variation with smearing, +0.001 from removing the smearing and −0.124 from the dipolar fields between the atoms (without a sample's shape). Half the change in each element's spin–orbit energy is Ta −0.016, Mn +0.042, Pd −0.131. That splits what two elements cause together equally between them, and would add up to the first part if second order were exact.", "Orbital moments are means over a site's atoms, projected on orthogonalised (Löwdin) atomic orbitals, in second variation, and positive where parallel to the atom's spin.", "The dipolar part is summed over the spin density of the run without spin–orbit coupling. It leaves out each atom's field on itself, taking an atom to be all the points that lie nearest to it.", "In its projected form, r²SCAN sees the spin density only along the direction that is being tested, so a tilt of the spins away from that direction has no exchange field.", "The finest k-mesh has 5,400 points. The directions' energies are summed on it by tetrahedra, which have no smearing but converge more slowly with the k-mesh. The density, the spin and orbital moments and the elements' shares have a Gaussian smearing of 0.1 eV. The PAW data and the cutoff, of 528 eV, are the defaults of the DFT code.", "The remaining notes are on the crystal's structure and ground state.", "The magnetic order is undecided, since the lowest states are too close to rank with confidence."]}, "run_times": {"this_property": ["r²SCAN single point (12 atoms, 200 k-points, spin-polarised): 22 s on 8 vCPUs (Intel Xeon).", "NumPy and SciPy, dipolar sum over the spin density: 4 s on 8 vCPUs (Intel Xeon).", "r²SCAN single point with force-theorem magnetic anisotropy, continued from the converged state, 2 runs (12 atoms, 200 k-points, spin-polarised): 4.0 min (1,600-point k-mesh for the non-self-consistent bands) and 10 min (5,400-point k-mesh for the non-self-consistent bands) on 8 vCPUs (Intel Xeon).", "Together these used 2.0 vCPU-hours."]}}